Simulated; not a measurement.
{"formula": "HfFeRuGe", "space_group": "F-43m", "property": "effective masses", "method": {"name": "r²SCAN without spin–orbit coupling or phonons, as the bare bands' conductivity masses, averaged over each edge's carriers at 300 K", "program": "The DFT code and BoltzTraP2 26.3.1", "known_error": "We have no test on the edges of a gap that may lie between d levels, whose masses depend strongly on the functional."}, "notes": ["The distance to the next band is the least at one k-point, among the states within 0.1 eV of the edge.", "The remaining notes are on the crystal's structure and ground state.", "r²SCAN puts the magnetic metals Cr, Fe and Co too low in energy beside many of their compounds, so one that has been made can seem unstable, most of all where that element is among its competing phases.", "In an intermetallic compound, boride, carbide or silicide of a transition metal, the gap in r²SCAN can be too wide as well as too narrow."], "caution": "Some of these results are doubtful; see the notes after them.", "values": {"electron_mass_mₑ": 1.2, "electron_density_of_states_mass_mₑ": 6.2, "effective_density_of_conduction_states_at_300_K_per_cm3": 3.9e+20, "conduction_bottom_at": "X", "distance_to_the_next_conduction_band_eV": 0.0, "hole_mass_mₑ": 0.21, "hole_density_of_states_mass_mₑ": 0.49, "effective_density_of_valence_states_at_300_K_per_cm3": 8.5e+18, "valence_top_at": "Γ", "distance_to_the_next_valence_band_eV": 0.0}, "structure": {"cell": {"a": 6.094}, "sites": [["Hf", "4a", 0, 0, 0], ["Fe", "4c", 0.25, 0.25, 0.25], ["Ru", "4d", 0.75, 0.75, 0.75], ["Ge", "4b", 0.5, 0.5, 0.5]], "relaxed_in": "r²SCAN", "starting_structure": "a calculated one from the Open Quantum Materials Database"}, "ground_state": {"method": "r²SCAN", "program": "dft", "energy_above_hull_meV_per_atom": 227, "magnetic_order": "none"}, "notes_on_the_results": {"notes": ["Three bands meet at the valence top, to within 5 meV.", "The gap of these bands, 0.30 eV, is well under HSE06's with spin–orbit coupling, 1.24, but HSE06 can overstate the gaps of such compounds, so either may be the nearer."]}, "run_times": {"this_property": ["r²SCAN single point with band energies, 6 runs (4 atoms, 7×7×7 k-mesh): from 6 s (bands at 320 k-points) to 10 s (bands at 241 k-points) on 4 vCPUs (AMD EPYC), summing to 49 s.", "BoltzTraP2, band interpolation and Boltzmann transport (4 atoms, 5 bands, 553 irreducible k-points): 42 s on 4 vCPUs (AMD EPYC).", "Together these used 6.1 vCPU-minutes."]}}